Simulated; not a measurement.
{"formula": "Ti5Sn2N3", "space_group": "R-3m", "property": "Mössbauer parameters", "of": {"nucleus": "119Sn"}, "method": {"name": "r²SCAN", "program": "dft", "known_error": "In our tests its isomer shifts missed 27 measured ones by 0.12 mm/s on average, and its splittings were typically a quarter off, and too large for tin(II)."}, "notes": ["The parameters are for atoms at rest. Velocities are for the γ ray of 23.87 keV. The splitting has the sign of eQVzz, for the excited level's tabulated quadrupole moment Q of −132 mb (Stone, IAEA, INDC(NDS)-0833, 2021).", "The isomer shift is against CaSnO₃ or SnO₂, from the density at the nucleus by a straight line that is fitted to the measured shifts of 27 sites. How well it ranks similar crystals hasn't been tested.", "Spin–orbit coupling is left out, which can move the gradients at and beside Sn. In our tests it moved some heavy elements' by next to nothing, and Bi's in Bi₂Se₃ by over half."], "structure": {"cell": {"a": 3.086, "c": 48.367}, "sites": [["Ti", "3a", 0, 0, 0], ["Ti", "6c", 0, 0, 0.1898], ["Ti", "6c", 0, 0, 0.2856], ["Sn", "6c", 0, 0, 0.0956], ["N", "3b", 0, 0, 0.5], ["N", "6c", 0, 0, 0.3586]], "relaxed_in": "r²SCAN", "starting_structure": "a calculated one, made by putting other elements into a structure from the Materials Project or the Crystallography Open Database and relaxing it with the learned potential PET-OMat"}, "values": {"sites": {"Sn": {"isomer_shift_mm_per_s": 1.97, "quadrupole_splitting_mm_per_s": 2.22, "Vzz_1e21_V_per_m2": -26.8, "asymmetry": 0, "Vzz_axis": "along c"}}}, "ground_state": {"method": "r²SCAN", "program": "dft", "energy_above_hull_meV_per_atom": 26, "magnetic_order": "none"}, "notes_on_the_results": {"notes": ["By Löwdin's projections, Sn's valence shell holds 1.41 s and 2.94 p electrons, of which the p orbital along the axis of Vzz holds 1.25 electrons, and the two across it 0.85 each on average. These counts move charge from anions to cations, so they compare only between sites with like neighbours, and to about 0.03 electron. In our tests such counts followed large changes of a gradient, but not always those of about 10%. In a few test crystals an s electron was worth about +3.6 mm/s of shift, and a p electron −0.4."]}, "run_times": {"this_property": ["r²SCAN single point with electric field gradients, 2 runs (10 atoms): 10 s (1,728 k-points) and 18 s (3,136 k-points) on 16 vCPUs (AMD EPYC).", "r²SCAN single point (10 atoms, 676 k-points): 23 s on 4 vCPUs (AMD EPYC).", "Together these used 9.0 vCPU-minutes."]}}